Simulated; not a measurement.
{"formula": "PtSnSe4", "space_group": "C2/m", "property": "relaxed structure and formation energy", "method": {"name": "r²SCAN+rVV10", "program": "dft", "known_error": "On layered crystals in our tests, it missed measured formation enthalpies by 0.08 eV per atom and volumes by 1.9% on average. Its competing phases and elements may have used any of our builds. Put on one zero, their energies agreed within 0.13 meV per atom in nine of ten, but about one magnetic run in fifty ended in another state."}, "notes": ["A learned potential took the relaxation's first steps, and DFT finished it. No distortion of lower symmetry was looked for, except any that an order of spins or orbitals brings, so the crystal may be unstable against one.", "The values with spin–orbit coupling rest on a further run, with no atom moved. All the others leave it out.", "The hull is built from a list of measured and predicted phases of these elements, in the same method. Most of those were relaxed by a learned potential and then loosely by DFT, which in a few left the potential's cell as it was.", "In our tests the cohesive energies of 22 transition metals missed by 0.4 eV per atom on average, and a compound carries its elements' errors in proportion.", "A label such as Se1 counts that element's sites, in the structure's order.", "The formation energy is relative to fcc Pt, grey Sn and trigonal Se."], "caution": "Some of these results are doubtful; see the notes after them.", "values": {"formation_energy_eV_per_atom": -0.465, "energy_above_hull_meV_per_atom": 7, "cohesive_energy_eV_per_atom": 3.86, "band_gap_eV": 0.75, "gap_is_direct": false, "least_direct_gap_eV": 1.3, "density_g_per_cm3": 7.33, "volume_Å3_per_atom": 23.77, "magnetic_order": "none", "formation_energy_with_spin_orbit_eV_per_atom": -0.459, "band_gap_with_spin_orbit_eV": 0.72, "least_direct_gap_with_spin_orbit_eV": 1.29, "dimensions_of_bonding": 2, "is_polar": false, "nearest_neighbours_Å": {"Pt–Se": 2.52, "Sn–Se": 2.69}, "neighbours": {"Pt": "6 Se (2 at 2.52 and 4 at 2.53 Å) [PtSe₆ octahedron, angles 83 to 97°]", "Sn": "6 Se (2 at 2.69 and 4 at 2.70 Å) [SnSe₆ octahedron, angles 84 to 96°]", "Se1": "1 Pt at 2.52 Å and 2 Sn at 2.70 Å", "Se2": "2 Pt at 2.53 Å and 1 Sn at 2.69 Å"}, "shortest_distances_of_other_pairs_Å": {"Pt–Sn": 3.76, "Pt–Pt": 3.77, "Sn–Sn": 3.77}, "lowest_mixture_of_other_formulas": [{"formula": "Pt2SnSe6", "space_group": "C2/m", "share_of_atoms": 0.75, "formation_energy_eV_per_atom": -0.461, "structure_is_by_analogy": true}, {"formula": "SnSe2", "space_group": "P-3m1", "share_of_atoms": 0.25, "formation_energy_eV_per_atom": -0.443, "structure_is_from": "the Materials Project"}], "energy_above_that_mixture_meV_per_atom": -8}, "structure": {"cell": {"a": 11.817, "b": 3.775, "c": 6.51, "beta": 100.85}, "sites": [["Pt", "2a", 0, 0, 0], ["Sn", "2d", 0, 0.5, 0.5], ["Se", "4i", 0.129, 0, 0.3553], ["Se", "4i", 0.3808, 0, 0.1054]], "relaxed_in": "r²SCAN+rVV10", "before_relaxation": {"source": "a calculated one from the Open Quantum Materials Database", "space_group": "P-1", "cell": {"a": 3.828, "b": 6.318, "c": 6.603, "alpha": 99.13, "beta": 90.05, "gamma": 105.51}, "sites": [["Pt", "1a", 0, 0, 0], ["Sn", "1f", 0.5, 0, 0.5], ["Se", "2i", 0.11, 0.251, 0.348], ["Se", "2i", 0.399, 0.7702, 0.1099]]}}, "notes_on_the_results": {"notes": ["The crystal's relaxation began in space group P-1 with 6 atoms in the primitive cell, and ended within 0.03 Å of the higher symmetry of space group C2/m.", "Through its 6 Se, Pt shares edges with 2 Pt and 4 Sn. Through its 6 Se, Sn shares edges with 4 Pt and 2 Sn.", "The strongest bonds, judged by their lengths, form layers, and the shortest contact between those is Se–Se at 3.64 Å.", "The crystal lies 7 meV per atom above another structure of this formula, one from our own calculations in space group P-1. That structure has a formation energy of −0.472 eV per atom and 24.3 Å³ per atom, and is listed with 12 atoms in its primitive cell. On its own mesh of k-points, that structure's gap is 1.0 eV in r²SCAN+rVV10 (a full calculation, which looks between those k-points, may find it up to 1 eV narrower, or closed).", "No moments survive from a start with parallel spins.", "The band gap is indirect, from Γ to a point near k = (0.68, 0.23, 0.17). The least direct gap lies at the zone-boundary point k = (1, 0, 0). Here k is in the reciprocal axes of the conventional cell.", "At its size, the gap in r²SCAN+rVV10 is typically 20 to 40% too narrow, by our tests, and can be under half the real one."]}, "run_times": {"relaxation_and_ground_state": ["The learned potential PET-MAD, first guess at the structure, which DFT may not use (6 atoms): 12 s on 4 vCPUs (AMD EPYC).", "r²SCAN+rVV10 single point, 3 runs (6 atoms): from 7 s (96 k-points) to 12 s (288 k-points) on 4 vCPUs (AMD EPYC), summing to 31 s.", "r²SCAN+rVV10 relaxation, 3 runs (6 atoms): from 11 s (72 k-points, 9 steps) to 13 s (288 k-points, 6 steps) on 16 vCPUs (AMD EPYC), summing to 37 s.", "r²SCAN+rVV10 single point with band energies (6 atoms, 160 k-points, bands at 238 k-points): 10 s on 16 vCPUs (AMD EPYC).", "r²SCAN+rVV10 single point with band energies, 2 runs (6 atoms, 160 k-points): 10 s (bands at 48 k-points) and 10 s (bands at 30 k-points) on 4 vCPUs (AMD EPYC).", "r²SCAN+rVV10+SOC single point with band energies (6 atoms, 96 k-points, bands at 11 k-points): 6 s on 16 vCPUs (AMD EPYC).", "Together these used 18 vCPU-minutes."]}}